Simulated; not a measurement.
{"formula": "BaSeO3", "space_group": "Pnma", "property": "refractive index and optical absorption", "method": {"name": "r²SCAN by independent particles, moved to HSE06's gap, without excitons, local fields, phonons or spin–orbit coupling", "program": "dft", "known_error": "In our tests on 54 crystals with direct gaps over 1.2 eV, it missed the refractive index measured below the gap by 3% on average, while Abbe numbers were about a quarter too high, and absorption near the edge was often only half the measured."}, "notes": ["Coordinates of k are in the reciprocal axes of the conventional cell.", "The remaining notes are on the crystal's structure and ground state.", "The gap in r²SCAN is typically 20 to 30% too narrow, by our tests."], "values": {"refractive_index_at_long_wavelengths": 1.82, "electronic_permittivity": 3.31, "refractive_index_at_589_nm": 1.85, "refractive_index_at_589_nm_by_polarisation": {"along a": 1.81, "along b": 1.88, "along c": 1.86}, "birefringence_at_long_wavelengths": 0.065, "birefringence_at_589_nm": 0.07, "abbe_number": 41, "onset_of_direct_absorption_at_1_per_μm_eV": 5.53, "onset_above_band_gap_eV": 0.08, "onset_of_direct_absorption_at_10_per_μm_eV": 5.68, "direct_absorption_at_589_nm_per_μm": 0, "efficiency_of_an_ideal_solar_cell_0.5_μm_thick_by_direct_absorption_percent": 0.0}, "structure": {"cell": {"a": 13.129, "b": 5.657, "c": 4.711}, "sites": [["Ba", "4c", 0.1461, 0.25, 0.0324], ["Se", "4c", 0.419, 0.25, 0.9977], ["O", "4c", 0.4408, 0.25, 0.6417], ["O", "8d", 0.1616, 0.5169, 0.5361]], "relaxed_in": "r²SCAN", "starting_structure": "a calculated one from the Alexandria database"}, "ground_state": {"method": "r²SCAN", "program": "dft", "energy_above_hull_meV_per_atom": 0, "magnetic_order": "none"}, "notes_on_the_results": {"notes": ["Every transition is moved up by 0.93 eV, which makes the least direct gap 5.53 eV, as in HSE06. The band gap in HSE06 is 5.45 eV, and without phonons nothing is absorbed between the two.", "The transition across r²SCAN's least direct gap, at a point near k = (0.01, 0.31, 0.49), is weak: its Kane energy 2|p|²/m is 0.50 eV, as a mean over polarisations (0.05 along a, 0.41 along b and 1.0 along c). Several states lie at each end, and the Kane energy is summed over those at one end. The first transition at that point whose mean Kane energy is 1 eV or more lies 0.14 eV higher.", "The polarisations' onsets lie close together: their spread, from where one reaches 1 per μm to where all do, is 0.04 eV.", "Up to 13 eV, the mean ε₂, smoothed, has peaks of 2.9 at 6.4 eV, 2.8 at 8.1 eV and 5.0 at 10.4 eV.", "The onsets share the error of HSE06's gap. In our tests on crystals other than halides to which it gave 4 to 6 eV, HSE06 missed 14 measured band gaps by 0.4 eV on average, nearly always too narrow, and 28 edges of absorption by as much, either way."]}, "run_times": {"this_property": ["HSE06 single point with band energies (20 atoms, 18 k-points, bands at 9 k-points): 28 s on 16 vCPUs (AMD EPYC).", "r²SCAN single point with independent-particle optics, 2 runs (20 atoms, 60 k-points): 26 s (1 k-point for the optics, 63 empty bands) and 23 min (90 empty bands) on 4 vCPUs (AMD EPYC).", "Together these used 1.7 vCPU-hours."]}}